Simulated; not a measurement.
{"formula": "ScTiSbO6", "space_group": "P-31c", "property": "point defect", "of": {"defect": "O vacancy"}, "method": {"name": "DD-RSH-CAM supercell at one k-point, with the atoms held where r²SCAN left them after a search in PBEsol, and corrected for its size", "program": "Our DFT code for the hybrid's energies, with VASP 6.6.1 for the search and the defect's orbitals, our DFT code for the band gap and the permittivities, and pydefect 0.10.1 for the correction", "known_error": "Seven anion vacancies' levels were 0.2 eV from measured ones on average. Those checks against measurement, and any on this hybrid's levels in the notes, took its energies from VASP, and weren't repeated with our DFT code's, which are used here."}, "notes": ["Charges from +2 to 0 were calculated, in a supercell of 72 atoms whose images lie 10.2 Å apart. There, at one mean-value k-point, away from Γ, VASP relaxed six defect structures with PBEsol, and then, with r²SCAN, the best at each charge that the defect held. A relaxation stops, often at its first step in the second functional, once it is predicted to gain under 4 meV more in the first or 8 meV in the second, and that gain is counted. One that runs out of steps may have up to 50 meV left. The size correction (after Kumagai and Oba) uses a static permittivity of 27 to 28 by axis.", "The remaining notes are on the crystal's structure and ground state.", "In a wide-gap oxide of Ti, V, Nb, Ta, Mo or W, the gap in r²SCAN is typically 0 to 15% below the measured edge of absorption, by our tests."], "caution": "Some of these results are doubtful; see the notes after them.", "values": {"host_band_gap_eV": 5.78, "stable_charges": [2, 0], "further_charges_may_be_stable": true, "transition_levels": [{"charges": "+2/0", "above_valence_band_eV": 3.39, "below_conduction_band_eV": 2.4}]}, "structure": {"cell": {"a": 5.103, "c": 9.12}, "sites": [["Sc", "2b", 0, 0, 0], ["Ti", "2c", "1/3", "2/3", 0.25], ["Sb", "2d", "2/3", "1/3", 0.25], ["O", "12i", 0.0025, 0.3497, 0.1334]], "relaxed_in": "r²SCAN", "starting_structure": "a calculated one from the Alexandria database"}, "ground_state": {"method": "r²SCAN", "program": "our DFT code", "energy_above_hull_meV_per_atom": 58, "magnetic_order": "none"}, "notes_on_the_results": {"notes": ["VASP then ran DD-RSH-CAM on three of the defect's structures and on the perfect cell, with the atoms held. Those are the states that were stable in r²SCAN or might become so, and the hybrid hasn't tested any other charge. The valence-band top is the perfect cell's highest level, moved by r²SCAN's step from its k-point to the true top, and the gap of 5.8 eV is DD-RSH-CAM's by our DFT code. These values leave out spin–orbit coupling, which hardly changes the ground state's gap. DD-RSH-CAM's share of exact exchange falls from 100% at short range to 21% at long range, which is the inverse of the crystal's electronic permittivity, and is half way between at 0.3 Å. Where a band edge is made of d levels whose shell isn't full, DD-RSH-CAM's gap can be far too wide: by 1 to 3 eV in the monoxides from MnO to NiO (Liu et al., 2020, J. Phys.: Condens. Matter 32, 015502). In our tests it is 0.7 eV too wide in TiO₂, whose shell is empty, and in LiCoO₂, whose cobalt has no moment, it is 6.5 eV where HSE06 gives 4.2. Our DFT code then ran each of VASP's DD-RSH-CAM supercells again, with its own PAW files, starting from VASP's spins, and sought no other spin. The hybrid's energies and forces, the potentials for its size corrections and the perfect cell's levels are all our DFT code's. VASP's runs give only the shapes and heights of the defect's orbitals, which decide whether a state counts, and the atoms' shares of the spin.", "As the Fermi level rises through the gap, the defect's charge goes from +2 to 0. (+2/0) lies 3.39 eV above the valence-band top and 2.40 eV below the conduction-band bottom. It takes more than one electron at once (negative U), and there the charge +1 lies 0.23 eV higher. No negative state was found to be stable in the gap.", "Counting from the valence-band top, the study from r²SCAN's energies, in HSE06's gap of 4.4 eV, has (+2/0) at 2.40 eV. That puts (+2/0) 2.03 eV below HSE06's conduction-band bottom.", "At a charge of +2, its nearest Ti (at first 1.97 Å away) moves about 0.3 Å outwards, its nearest Sb (at first 1.98 Å away) moves about 0.3 Å outwards, and its nearest Sc (at first 2.15 Å away) moves about 0.3 Å outwards. At a charge of 0, its nearest Ti (at first 1.97 Å away) moves about 0.3 Å outwards, its nearest Sb (at first 1.98 Å away) moves about 0.25 Å inwards, and its nearest Sc (at first 2.15 Å away) moves about 0.25 Å outwards.", "At a charge of +2, DD-RSH-CAM leaves a force of 0.8 eV/Å, net of any in the perfect cell, on an atom, so that state might gain up to some tenths of an eV by relaxing.", "No run was made at a negative charge, since the search stops where PBEsol shows no level of the defect's own for more electrons, so such a state isn't ruled out."]}, "run_times": {"this_property": ["Our DFT code, r²SCAN DFPT permittivity and Born charges with their ground state (18 atoms, 48 k-points, further k-points of its own for the field's response): 17 s on 16 vCPUs (AMD EPYC).", "Our DFT code, RPA@r²SCAN dielectric matrix at one q-point with its ground state (18 atoms, 4 k-points, 858 empty bands, 150 eV screening cutoff): 17 s on 16 vCPUs (Intel Xeon).", "Our DFT code, DD-RSH-CAM single point (18 atoms, 32 k-points): 35 s on 16 vCPUs (Intel Xeon).", "Our DFT code, DD-RSH-CAM's screened stand-in single point with band energies (18 atoms, 32 k-points, bands at 1 k-point): 42 s on 16 vCPUs (Intel Xeon).", "Our DFT code, r²SCAN single point (18 atoms, 48 k-points): 11 s on 4 vCPUs (Intel Xeon).", "Our DFT code, HSE06 single point with band energies (18 atoms, 32 k-points, bands at 1 k-point): 31 s on 16 vCPUs (Intel Xeon).", "Our DFT code, r²SCAN single point with band energies (18 atoms, 144 k-points, bands at 4 k-points): 23 s on 4 vCPUs (Intel Xeon).", "Our DFT code, r²SCAN DFPT Γ-point phonons, permittivity and Born charges with their ground state (18 atoms, 48 k-points, further k-points of its own for the field's response): 26 s on 16 vCPUs (AMD EPYC).", "pydefect, finite-size charge corrections, 10 runs: 2 to 3 s each on 4 vCPUs (AMD EPYC), summing to 25 s.", "Our DFT code, DD-RSH-CAM single point of a supercell, 4 runs (1 k-point): from 1.9 min (71 atoms) to 14 min (71 atoms, spin-polarised) on 4 vCPUs (Intel Xeon), summing to 34 min.", "Its runs, timed or not, include those on the perfect crystal, and the semilocal search for the defect's structures."]}}